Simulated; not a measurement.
{"formula": "Lu(OH)3", "space_group": "R-3", "property": "Bader charges", "method": {"name": "r²SCAN, with Bader's analysis of the density", "program": "our DFT code", "known_error": "In our tests on over 100 crystals, our DFT code's and VASP's mean charges of an element differed by 0.01 e in the median, and by about 0.3 e at most, in perchlorates, where our DFT code's match a calculation with all the electrons."}, "notes": ["A Bader charge is not an oxidation state: in a salt it's usually smaller, and in an alloy it also counts how the atoms share the space.", "Our own script averages the atoms' charges, and gives any maximum of the density on a bond between two like atoms of a non-metal or metalloid to those atoms.", "The remaining notes are on the crystal's structure and ground state.", "The gap in r²SCAN is typically 20 to 30% too narrow, by our tests."], "values": {"mean_charges_e": {"Lu": 2.28, "O": -1.36, "H": 0.6}, "mean_basin_volumes_Å3": {"Lu": 12.1, "O": 16.5, "H": 1.8}}, "structure": {"cell": {"a": 11.539, "c": 7.124}, "sites": [["Lu", "3a", 0, 0, 0], ["Lu", "9e", 0.5, 0, 0], ["O", "18f", 0.0037, 0.1656, 0.1678], ["O", "18f", 0.0495, 0.2651, 0.601], ["H", "18f", 0.0363, 0.795, 0.9133], ["H", "18f", 0.0907, 0.225, 0.679]], "relaxed_in": "r²SCAN", "starting_structure": "a calculated one from the Alexandria database"}, "ground_state": {"method": "r²SCAN", "program": "our DFT code", "energy_above_hull_meV_per_atom": 0, "magnetic_order": "none"}, "run_times": {"this_property": ["Our DFT code, r²SCAN single point with Bader charges (28 atoms, 162 k-points): 7 s on 16 vCPUs (AMD EPYC)."]}}